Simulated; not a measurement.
{"material": "Sc₂Co on ZnO(0001)", "family": "contacts to zinc oxide and gallium oxide", "design": {"semiconductor": "ZnO", "face": "(0001)", "contact": "Sc2Co"}, "method": "Our DFT code. The contact is strained by up to 7% to fit the semiconductor's face, in up to eight orientations. For each, the learned potential PET-MAD searches where the two crystals end and how their outer atoms lie. Cells are ranked by its interface energy plus its energy for straining 1 nm of the contact. The lowest four, of those within 0.4 J/m² of the lowest, are relaxed in r²SCAN with PAW at 480 eV. Each alternates semiconductor and contact, with no vacuum and two interfaces, which are searched separately. Unless the face is polar, its barrier is the mean of the two. The electrostatic potential in the semiconductor's middle places the bulk's HSE06 band edges against r²SCAN's Fermi level, and the result is the mean over the cells. A cell's k-mesh is shifted to leave out the zone's centre and its other high-symmetry points, so that r²SCAN's narrow gap holds the Fermi level back less. VASP supplied the edges' small steps from the k-mesh to the true extrema, and the valence edge's rise by spin–orbit coupling.", "check_against_measurements": {"summary": "This method failed its comparison with measurements on such contacts. Against published electron barriers of 28 contacts on ZnO and β-Ga₂O₃, it was 0.57 eV off (root mean square), and 0.28 eV too low on average. The difference between two contacts was 0.75 eV off, which is worse than the 0.25 eV of predicting none, as it makes barriers vary with the metal far more than measured ones do. Compounds and interface energies are unchecked. That comparison came before the search was made to favour stoichiometric faces, and a rerun of most of its cases was still worse than predicting none. The calculated gaps of ZnO and β-Ga₂O₃ are only 2.50 and 4.19 eV, against a measured 3.35 (as quoted in Allen's thesis, University of Canterbury, 2008) and 4.88 (as quoted by Mock et al., Physical Review B 96, 245205, 2017), so hole barriers are probably too low. So these values are this method's, and aren't known to be a real contact's.", "properties": {}}, "no_result": "1 of its 1 cells gave no result, as their electrons didn't reach self-consistency, their distances or energies were impossible, or their runs were lost.", "run_times": ["structure search with the learned potential PET-MAD (98 atoms): 447 s on 16 vCPUs (AMD EPYC).", "r²SCAN relaxation in our DFT code (98 atoms): 596 s on 16 vCPUs (Intel Xeon).", "a step, with no result: 8,531 s on 16 vCPUs (Intel Xeon)."]}